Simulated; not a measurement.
{"material": "amorphous Ti₅₈Nb₂₅Si₁₇", "family": "amorphous metals", "design": {"base": "Ti", "second": "Nb", "second_percent": 25, "third": "Si", "third_percent": 17, "fourth": null, "fourth_percent": 0}, "nominal_atomic_percent": {"Nb": 25.0, "Si": 17.0, "Ti": 58.0}, "method": "The learned potential PET-MAD-S 1.6 cooled 6 melts of about 100 atoms (starting temperature 2100 to 2400 K) at 23 to 27 K/ps, with its pressure corrected to DFT's, to 45% of their starting temperature, and then to 300 K in a few ps. r²SCAN then relaxed each glass's atoms and volume at 0 K. So fast a quench leaves more disorder than a real glass has, and the composition may really crystallise or unmix. VASP then calculated the cells in r²SCAN at one k-point, without spin. A cell counts as relaxed if no force is over 0.15 eV/Å. For the moduli, our DFT code relaxed the atoms of each cell further, to a tolerance of 0.01 eV/Å, in r²SCAN at one k-point, at VASP's volume and with spin treated as in VASP. In the cells that gave moduli, atoms moved by up to 0.17 Å, so some of the moduli are of a slightly different structure from the other values'. Our DFT code then relaxed the atoms again under each of six strains, at ±1%. A cell gives no moduli if an atom then moves by over 0.15 Å. The cells that stay elastic may be stiffer than the others. A standard error from two or three cells can be far too small. One k-point is coarse for a metal, so a finer mesh could move the moduli either way. The moduli are Voigt's averages, an upper bound. Neighbours are counted within the mean of their solid-angle shells, and their means are over the atoms. The mean bond length averages each kind of bond's median. The formation energy is from the elements' crystals and molecules, whose runs had their own cutoff and k-meshes, with no correction.", "check_against_measurements": {"summary": "Against measurements on amorphous metals, this method's mean error, and its root-mean-square error in a change, were: density 3% high and 9% (31 cases); Young's modulus 9% low and 17% (58 cases, and 2 with no value). Over amorphous materials of all sorts, they were 1% high and 2% for 50 bond lengths, and 1% high and 13% for 53 coordination numbers. No formation energy or thermal conductivity was compared. Magnetisations were compared almost only for alloys rich in Fe, Co and Ni. The spins start parallel, so a dilute alloy can keep a moment here and really be no ferromagnet, as Co₄₅Y₅₅ did, with 0.12 T. Moduli for which DFT relaxed the atoms under strain, as here, weren't compared with measurements. In those that were, a learned potential proposed how the atoms shift, which relaxes them less fully, and so gives stiffer values. So this record's method is probably further below measured moduli, on average, than that comparison shows.", "properties": {"density": {"bar": "missed, with an error in a change of 9%, against a bar of 5.5% and 80% for predicting no change", "least_change_taken_as_resolved": "10%"}, "Young's modulus": {"bar": "unchecked", "least_change_taken_as_resolved": "22%"}}}, "caution": "Some of these results are doubtful; see the notes after them.", "density_g_per_cm3": {"mean": 5.505, "standard_error": 0.008, "cells": 6}, "youngs_modulus_gpa": {"mean": 105.94, "standard_error": 8.039, "cells": 3}, "mean_coordination": {"mean": 12.2, "standard_error": 0.048, "cells": 6}, "mean_bond_length_angstrom": {"mean": 2.892, "standard_error": 0.003, "cells": 6}, "formation_energy_ev_per_atom": {"mean": -0.193, "standard_error": 0.004, "cells": 6}, "reuss_lower_bound_on_youngs_modulus_gpa": 100.501, "neighbours": {"Nb": {"Nb": {"number": 2.947, "median_distance_angstrom": 3.064}, "Si": {"number": 2.1, "median_distance_angstrom": 2.702}, "Ti": {"number": 7.793, "median_distance_angstrom": 2.987}}, "Si": {"Nb": {"number": 3.088, "median_distance_angstrom": 2.702}, "Si": {"number": 0.275, "median_distance_angstrom": 3.103}, "Ti": {"number": 6.784, "median_distance_angstrom": 2.661}}, "Ti": {"Nb": {"number": 3.359, "median_distance_angstrom": 2.987}, "Si": {"number": 1.989, "median_distance_angstrom": 2.661}, "Ti": {"number": 7.178, "median_distance_angstrom": 2.946}}}, "notes_on_the_results": {"remarks": ["Cell 3 gave no elastic constants. An atom moved by over 0.15 Å under a strain of 1%, which doesn't count as elastic.", "Cell 4 gave no elastic constants. An atom moved by over 0.15 Å under a strain of 1%, which doesn't count as elastic.", "Cell 6 gave no elastic constants. An atom moved by over 0.15 Å under a strain of 1%, which doesn't count as elastic.", "For Si–Si, over half of the pairs counted lie more than 0.4 Å beyond the sum of their covalent radii, so the figures may take in near contacts as well as bonds."]}, "run_times": ["tight r²SCAN relaxation in our DFT code, 6 runs (98 to 102 atoms): 28 to 82 s each on 16 vCPUs (AMD EPYC, Intel Xeon).", "r²SCAN relaxations in our DFT code at a strain of each sign, 23 runs (98 to 102 atoms): 52 to 139 s each on 16 vCPUs (AMD EPYC, Intel Xeon)."]}